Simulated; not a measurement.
{"formula": "K3Tl5Br8", "space_group": "R-3m", "property": "electric field gradients and quadrupole couplings", "method": {"name": "r²SCAN+rVV10", "program": "dft", "known_error": "In our tests on 74 crystals, 83 quadrupole couplings of various elements lay typically 10% from the measured ones, and within 25% four times in five, though small ones can be far off."}, "notes": ["The gradients are for atoms at rest. Vzz is the tensor's principal value of largest size. A coupling is the size of eQVzz/h, for the isotope's tabulated quadrupole moment Q (Stone, IAEA, INDC(NDS)-0833, 2021). A site's number counts its element's sites in the structure's order.", "Spin–orbit coupling is left out, which can move the gradients at and beside Tl. In our tests it moved some heavy elements' by next to nothing, and Bi's in Bi₂Se₃ by over half.", "We haven't compared a gradient at Tl1, Tl2 and Tl3 with measurement, so the known error doesn't cover it.", "The remaining notes are on the crystal's structure and ground state.", "Without spin–orbit coupling, the gap in r²SCAN+rVV10 of a halide of Tl or Pb is typically about 10% too narrow.", "With spin–orbit coupling a gap in r²SCAN+rVV10 is usually too narrow, so it needn't be nearer the real one than the gap without."], "structure": {"cell": {"a": 9.285, "c": 22.937}, "sites": [["K", "9d", 0.5, 0, 0.5], ["Tl", "3a", 0, 0, 0], ["Tl", "3b", 0, 0, 0.5], ["Tl", "9e", 0.5, 0, 0], ["Br", "6c", 0, 0, 0.2478], ["Br", "18h", 0.165, 0.835, 0.085]], "relaxed_in": "r²SCAN+rVV10", "starting_structure": "a calculated one from the Alexandria database"}, "values": {"sites": {"K": {"Vzz_1e21_V_per_m2": -0.054, "asymmetry": 0.02, "isotope": "39K", "quadrupole_coupling_size_MHz": 0.079, "highest_NQR_line_MHz": 0.04}, "Tl1": {"Vzz_1e21_V_per_m2": -0.94, "asymmetry": 0.0}, "Tl2": {"Vzz_1e21_V_per_m2": 0.48, "asymmetry": 0.0}, "Tl3": {"Vzz_1e21_V_per_m2": -0.79, "asymmetry": 0.26}, "Br1": {"Vzz_1e21_V_per_m2": 0.61, "asymmetry": 0.0, "Vzz_axis": "along c", "isotope": "79Br", "quadrupole_coupling_size_MHz": 4.53, "highest_NQR_line_MHz": 2.27}, "Br2": {"Vzz_1e21_V_per_m2": 2.49, "asymmetry": 0.26, "Vzz_axis": "towards a neighbouring Tl", "isotope": "79Br", "quadrupole_coupling_size_MHz": 18.5, "highest_NQR_line_MHz": 9.38}}}, "ground_state": {"method": "r²SCAN+rVV10", "program": "dft", "energy_above_hull_meV_per_atom": 23, "magnetic_order": "none"}, "notes_on_the_results": {"notes": ["By Löwdin's projections, Br1's p orbital along the axis of Vzz holds 1.85 electrons, and the two across it 1.86 each on average; Br2's p orbital along the axis of Vzz holds 1.79 electrons, and the two across it 1.85 each on average. These counts move charge from anions to cations, so they compare only between sites with like neighbours, and to about 0.03 electron. In our tests an imbalance of under 0.2 electron followed the gradient poorly."]}, "run_times": {"this_property": ["r²SCAN+rVV10 single point with electric field gradients (16 atoms, 4×4×4 k-mesh): 28 s on 4 vCPUs (Intel Xeon).", "r²SCAN+rVV10 single point (16 atoms, 4×4×4 k-mesh): 38 s on 4 vCPUs (Intel Xeon).", "Together these used 4.4 vCPU-minutes."]}}